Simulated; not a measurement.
{"material": "amorphous Hf₀.₅Si₀.₅O₁.₂₂N₀.₅₂ on 4H-SiC", "family": "amorphous insulators on GaN and silicon carbide", "design": {"channel": "4H-SiC", "host": "Si", "guest": "Hf", "share": 0.5, "nitrogen": 0.3}, "what": "one periodic stack of amorphous Hf₀.₅Si₀.₅O₁.₂₂N₀.₅₂ and 4H-SiC(0001), with two interfaces", "formula": "Hf20C120H24N24O56Si140", "method": "Quenched from the melt with the learned potential PET-MAD, and partly relaxed in r²SCAN with the channel's inner planes held. The barriers use this stack's line-up, HSE06 edges for the channel, and dielectric-dependent PBE0 edges for the vibrating glass. The channel is two mirrored halves, whose backs are capped with hydrogen and face each other across a gap.", "check_against_measurements": {"summary": "Barriers for holes were compared with 18 photoemission values from three groups, mostly of simple oxides on GaN. A change of insulator within one group's values was 0.63 eV off, against 1.03 eV for predicting no change, but among the metal oxides alone it was hardly better than predicting no change. Barriers for electrons failed the same check (1.6 eV off, no better than no change), and oxynitrides, the interface's own dipole and the other properties are unchecked.", "properties": {"barrier for holes": {"bar": "missed, with an error in a change of 0.63 eV, where 0.5 was allowed and predicting no change gives 1.03", "least_change_taken_as_resolved": "0.65 eV"}}, "failed": {"barrier for electrons": "an error in a change of 1.63 eV, against a bar of 0.50 and 1.60 for predicting no change"}}, "known_limit": "Against 12 measured cases on GaN and SiC, ten of this method's conduction edges were within about 0.8 eV, as often high as low. MgO's was about 3 eV too low, and that of an oxide of Al and Ti 1.5 eV too high. So a change in the barrier for electrons between insulators was no better than predicting none.", "caveats": ["By our own rule, a cell is partly crystallised if its cations' strongest Bragg peak is over half a perfect crystal's. Glassy ones have 0.15 to 0.4 of it, and some lie between.", "The hybrid's gaps of these glasses can miss those of real films by about 2 eV either way. Silica's is 9.9 eV against a measured 8.9 (Afanas'ev and Stesmans, 2000), and MgO's barriers on GaN are 2.3 eV for holes and 0.1 for electrons, against a measured 1.2 and 2.8 (Supardan and colleagues, 2019)."], "against_photoemission": "This very pair wasn't compared. In the check's Al₂Hf₂O₇ on 4H-SiC, the insulator's conduction edge over the channel's valence edge is 0.24 eV below one group's measured value, and the barrier for holes is 1.01 eV above one group's measured value. In the check's HfO₂ on 4H-SiC, the insulator's conduction edge over the channel's valence edge is 0.23 eV above one group's measured value, and the barrier for holes is 0.57 eV above one group's measured value. In the check's SiO₂ on 4H-SiC, the insulator's conduction edge over the channel's valence edge is 0.13 eV above one group's measured value, and the barrier for holes is 0.88 eV above one group's measured value. Nitrogen moves the valence edge, and this design may miss by another amount.", "quench_ps": 13.8, "partly_crystallised": false, "strongest_bragg_peak_of_the_cations": 0.207, "barriers_ev": {"electrons": 1.244, "holes": 1.103}, "r2scan_gap_at_one_k_point_ev": 2.499, "largest_force_left_ev_angstrom": 0.049, "structure_from_learned_potential": {"lattice_angstrom": [[9.228, 5.328, 0.0], [-9.228, 5.328, 0.0], [0.0, 0.0, 46.447]], "sites_fractional": [["Si", 0.9975, 0.4992, 0.589], ["Si", 0.1649, 0.8332, 0.5891], ["Si", 0.9998, 0.001, 0.5891], ["Si", 0.1649, 0.3332, 0.589], ["Si", 0.3309, 0.6676, 0.5918], ["Si", 0.3313, 0.1658, 0.5907], ["Si", 0.4967, 0.4982, 0.5903], ["Si", 0.6664, 0.8329, 0.5913], ["Si", 0.4995, 0.9973, 0.5906], ["Si", 0.6638, 0.3304, 0.5901], ["Si", 0.8308, 0.6677, 0.5912], ["Si", 0.8308, 0.1623, 0.5912], ["C", 0.1657, 0.666, 0.5761], ["C", 0.3337, 0.9999, 0.5772], ["C", 0.1667, 0.1666, 0.576], ["C", 0.3321, 0.5023, 0.5769], ["C", 0.4993, 0.8317, 0.5777], ["C", 0.4983, 0.3324, 0.5767], ["C", 0.6642, 0.6662, 0.5775], ["C", 0.8308, 0.9974, 0.5765], ["C", 0.6651, 0.1639, 0.577], ["C", 0.8303, 0.4996, 0.5774], ["C", 0.9982, 0.8327, 0.5767], ["C", 0.9961, 0.3312, 0.577], ["Si", 0.1669, 0.6663, 0.5357], ["Si", 0.3337, 0.0002, 0.536], ["Si", 0.167, 0.1667, 0.5357], ["Si", 0.3333, 0.5009, 0.5361], ["Si", 0.4999, 0.8329, 0.5363], ["Si", 0.4995, 0.3332, 0.536], ["Si", 0.6662, 0.6668, 0.5363], ["Si", 0.8324, 0.9993, 0.5359], ["Si", 0.6663, 0.1658, 0.5361], ["Si", 0.8326, 0.5001, 0.5361], ["Si", 0.9994, 0.8329, 0.5359], ["Si", 0.999, 0.3327, 0.5359], ["C", 0.1667, 0.5, 0.5224], ["C", 0.3333, 0.8333, 0.5224], ["C", 0.1667, 1.0, 0.5224], ["C", 0.3333, 0.3333, 0.5224], ["C", 0.5, 0.6667, 0.5224], ["C", 0.5, 0.1667, 0.5224], ["C", 0.6667, 0.5, 0.5224], ["C", 0.8333, 0.8333, 0.5224], ["C", 0.6667, 1.0, 0.5224], ["C", 0.8333, 0.3333, 0.5224], ["C", 0.0, 0.6667, 0.5224], ["C", 0.0, 0.1667, 0.5224], ["Si", 0.1667, 0.5, 0.4816], ["Si", 0.3333, 0.8333, 0.4816], ["Si", 0.1667, 1.0, 0.4816], ["Si", 0.3333, 0.3333, 0.4816], ["Si", 0.5, 0.6667, 0.4816], ["Si", 0.5, 0.1667, 0.4816], ["Si", 0.6667, 0.5, 0.4816], ["Si", 0.8333, 0.8333, 0.4816], ["Si", 0.6667, 1.0, 0.4816], ["Si", 0.8333, 0.3333, 0.4816], ["Si", 0.0, 0.6667, 0.4816], ["Si", 0.0, 0.1667, 0.4816], ["C", 0.1667, 0.6667, 0.468], ["C", 0.3333, 0.0, 0.468], ["C", 0.1667, 0.1667, 0.468], ["C", 0.3333, 0.5, 0.468], ["C", 0.5, 0.8333, 0.468], ["C", 0.5, 0.3333, 0.468], ["C", 0.6667, 0.6667, 0.468], ["C", 0.8333, 0.0, 0.468], ["C", 0.6667, 0.1667, 0.468], ["C", 0.8333, 0.5, 0.468], ["C", 0.0, 0.8333, 0.468], ["C", 0.0, 0.3333, 0.468], ["Si", 0.1667, 0.6667, 0.4274], ["Si", 0.3333, 0.0, 0.4274], ["Si", 0.1667, 0.1667, 0.4274], ["Si", 0.3333, 0.5, 0.4274], ["Si", 0.5, 0.8333, 0.4274], ["Si", 0.5, 0.3333, 0.4274], ["Si", 0.6667, 0.6667, 0.4274], ["Si", 0.8333, 0.0, 0.4274], ["Si", 0.6667, 0.1667, 0.4274], ["Si", 0.8333, 0.5, 0.4274], ["Si", 0.0, 0.8333, 0.4274], ["Si", 0.0, 0.3333, 0.4274], ["C", 1.0, 0.5, 0.414], ["C", 0.1667, 0.8333, 0.414], ["C", 0.0, 0.0, 0.414], ["C", 0.1667, 0.3333, 0.414], ["C", 0.3333, 0.6667, 0.414], ["C", 0.3333, 0.1667, 0.414], ["C", 0.5, 0.5, 0.414], ["C", 0.6667, 0.8333, 0.414], ["C", 0.5, 1.0, 0.414], ["C", 0.6667, 0.3333, 0.414], ["C", 0.8333, 0.6667, 0.414], ["C", 0.8333, 0.1667, 0.414], ["Si", 1.0, 0.5, 0.3732], ["Si", 0.1667, 0.8333, 0.3732], ["Si", 0.0, 0.0, 0.3732], ["Si", 0.1667, 0.3333, 0.3732], ["Si", 0.3333, 0.6667, 0.3732], ["Si", 0.3333, 0.1667, 0.3732], ["Si", 0.5, 0.5, 0.3732], ["Si", 0.6667, 0.8333, 0.3732], ["Si", 0.5, 1.0, 0.3732], ["Si", 0.6667, 0.3333, 0.3732], ["Si", 0.8333, 0.6667, 0.3732], ["Si", 0.8333, 0.1667, 0.3732], ["C", 0.1667, 0.6667, 0.3596], ["C", 0.3333, 0.0, 0.3596], ["C", 0.1667, 0.1667, 0.3596], ["C", 0.3333, 0.5, 0.3596], ["C", 0.5, 0.8333, 0.3596], ["C", 0.5, 0.3333, 0.3596], ["C", 0.6667, 0.6667, 0.3596], ["C", 0.8333, 0.0, 0.3596], ["C", 0.6667, 0.1667, 0.3596], ["C", 0.8333, 0.5, 0.3596], ["C", 0.0, 0.8333, 0.3596], ["C", 0.0, 0.3333, 0.3596], ["H", 0.1667, 0.6667, 0.3366], ["H", 0.3333, 0.0, 0.3366], ["H", 0.1667, 0.1667, 0.3366], ["H", 0.3333, 0.5, 0.3366], ["H", 0.5, 0.8333, 0.3366], ["H", 0.5, 0.3333, 0.3366], ["H", 0.6667, 0.6667, 0.3366], ["H", 0.8333, 0.0, 0.3366], ["H", 0.6667, 0.1667, 0.3366], ["H", 0.8333, 0.5, 0.3366], ["H", 0.0, 0.8333, 0.3366], ["H", 0.0, 0.3333, 0.3366], ["Si", 0.001, 0.5029, 0.0017], ["Si", 0.1692, 0.838, 0.0027], ["Si", 0.9991, 0.0097, 0.0014], ["Si", 0.1702, 0.3355, 0.9996], ["Si", 0.3308, 0.6724, 0.9996], ["Si", 0.3291, 0.1678, 0.9979], ["Si", 0.5039, 0.5064, 0.0015], ["Si", 0.6668, 0.8449, 0.9983], ["Si", 0.4991, 0.0068, 0.9999], ["Si", 0.6648, 0.3389, 0.0002], ["Si", 0.8413, 0.675, 0.9986], ["Si", 0.8308, 0.1703, 0.0001], ["C", 0.1668, 0.6691, 0.0152], ["C", 0.3342, 0.0059, 0.0137], ["C", 0.1688, 0.1718, 0.0141], ["C", 0.335, 0.5058, 0.0128], ["C", 0.4985, 0.8372, 0.0128], ["C", 0.497, 0.3358, 0.0132], ["C", 0.6726, 0.6762, 0.0115], ["C", 0.8303, 0.0043, 0.0142], ["C", 0.6666, 0.1731, 0.0138], ["C", 0.8338, 0.5052, 0.0131], ["C", 0.0011, 0.8399, 0.0132], ["C", 0.0014, 0.3347, 0.0125], ["Si", 0.1673, 0.667, 0.0551], ["Si", 0.334, 0.0016, 0.0543], ["Si", 0.1676, 0.1679, 0.0544], ["Si", 0.3334, 0.5009, 0.0541], ["Si", 0.4998, 0.8339, 0.0538], ["Si", 0.4989, 0.333, 0.054], ["Si", 0.6684, 0.6691, 0.0537], ["Si", 0.8321, 0.0005, 0.0544], ["Si", 0.6666, 0.1677, 0.0542], ["Si", 0.8332, 0.5011, 0.0542], ["Si", 0.9996, 0.834, 0.0543], ["Si", 0.0002, 0.3329, 0.054], ["C", 0.1667, 0.5, 0.0676], ["C", 0.3333, 0.8333, 0.0676], ["C", 0.1667, 1.0, 0.0676], ["C", 0.3333, 0.3333, 0.0676], ["C", 0.5, 0.6667, 0.0676], ["C", 0.5, 0.1667, 0.0676], ["C", 0.6667, 0.5, 0.0676], ["C", 0.8333, 0.8333, 0.0676], ["C", 0.6667, 1.0, 0.0676], ["C", 0.8333, 0.3333, 0.0676], ["C", 0.0, 0.6667, 0.0676], ["C", 0.0, 0.1667, 0.0676], ["Si", 0.1667, 0.5, 0.1084], ["Si", 0.3333, 0.8333, 0.1084], ["Si", 0.1667, 1.0, 0.1084], ["Si", 0.3333, 0.3333, 0.1084], ["Si", 0.5, 0.6667, 0.1084], ["Si", 0.5, 0.1667, 0.1084], ["Si", 0.6667, 0.5, 0.1084], ["Si", 0.8333, 0.8333, 0.1084], ["Si", 0.6667, 1.0, 0.1084], ["Si", 0.8333, 0.3333, 0.1084], ["Si", 0.0, 0.6667, 0.1084], ["Si", 0.0, 0.1667, 0.1084], ["C", 0.1667, 0.6667, 0.122], ["C", 0.3333, 0.0, 0.122], ["C", 0.1667, 0.1667, 0.122], ["C", 0.3333, 0.5, 0.122], ["C", 0.5, 0.8333, 0.122], ["C", 0.5, 0.3333, 0.122], ["C", 0.6667, 0.6667, 0.122], ["C", 0.8333, 0.0, 0.122], ["C", 0.6667, 0.1667, 0.122], ["C", 0.8333, 0.5, 0.122], ["C", 0.0, 0.8333, 0.122], ["C", 0.0, 0.3333, 0.122], ["Si", 0.1667, 0.6667, 0.1626], ["Si", 0.3333, 0.0, 0.1626], ["Si", 0.1667, 0.1667, 0.1626], ["Si", 0.3333, 0.5, 0.1626], ["Si", 0.5, 0.8333, 0.1626], ["Si", 0.5, 0.3333, 0.1626], ["Si", 0.6667, 0.6667, 0.1626], ["Si", 0.8333, 0.0, 0.1626], ["Si", 0.6667, 0.1667, 0.1626], ["Si", 0.8333, 0.5, 0.1626], ["Si", 0.0, 0.8333, 0.1626], ["Si", 0.0, 0.3333, 0.1626], ["C", 1.0, 0.5, 0.1761], ["C", 0.1667, 0.8333, 0.1761], ["C", 0.0, 0.0, 0.1761], ["C", 0.1667, 0.3333, 0.1761], ["C", 0.3333, 0.6667, 0.1761], ["C", 0.3333, 0.1667, 0.1761], ["C", 0.5, 0.5, 0.1761], ["C", 0.6667, 0.8333, 0.1761], ["C", 0.5, 1.0, 0.1761], ["C", 0.6667, 0.3333, 0.1761], ["C", 0.8333, 0.6667, 0.1761], ["C", 0.8333, 0.1667, 0.1761], ["Si", 1.0, 0.5, 0.2168], ["Si", 0.1667, 0.8333, 0.2168], ["Si", 0.0, 0.0, 0.2168], ["Si", 0.1667, 0.3333, 0.2168], ["Si", 0.3333, 0.6667, 0.2168], ["Si", 0.3333, 0.1667, 0.2168], ["Si", 0.5, 0.5, 0.2168], ["Si", 0.6667, 0.8333, 0.2168], ["Si", 0.5, 1.0, 0.2168], ["Si", 0.6667, 0.3333, 0.2168], ["Si", 0.8333, 0.6667, 0.2168], ["Si", 0.8333, 0.1667, 0.2168], ["C", 0.1667, 0.6667, 0.2304], ["C", 0.3333, 0.0, 0.2304], ["C", 0.1667, 0.1667, 0.2304], ["C", 0.3333, 0.5, 0.2304], ["C", 0.5, 0.8333, 0.2304], ["C", 0.5, 0.3333, 0.2304], ["C", 0.6667, 0.6667, 0.2304], ["C", 0.8333, 0.0, 0.2304], ["C", 0.6667, 0.1667, 0.2304], ["C", 0.8333, 0.5, 0.2304], ["C", 0.0, 0.8333, 0.2304], ["C", 0.0, 0.3333, 0.2304], ["H", 0.1667, 0.6667, 0.2535], ["H", 0.3333, 0.0, 0.2535], ["H", 0.1667, 0.1667, 0.2535], ["H", 0.3333, 0.5, 0.2535], ["H", 0.5, 0.8333, 0.2535], ["H", 0.5, 0.3333, 0.2535], ["H", 0.6667, 0.6667, 0.2535], ["H", 0.8333, 0.0, 0.2535], ["H", 0.6667, 0.1667, 0.2535], ["H", 0.8333, 0.5, 0.2535], ["H", 0.0, 0.8333, 0.2535], ["H", 0.0, 0.3333, 0.2535], ["Hf", 0.7095, 0.1592, 0.7751], ["Si", 0.7599, 0.8889, 0.7646], ["O", 0.0429, 0.2079, 0.9094], ["N", 0.2655, 0.9832, 0.7757], ["O", 0.4837, 0.4885, 0.6257], ["N", 0.4102, 0.8282, 0.8441], ["O", 0.1906, 0.3387, 0.9636], ["N", 0.3188, 0.6839, 0.63], ["O", 0.9976, 0.0339, 0.9675], ["O", 0.5467, 0.6562, 0.6742], ["N", 0.3174, 0.1559, 0.9608], ["Si", 0.1501, 0.6695, 0.9529], ["O", 0.7686, 0.6933, 0.7172], ["Si", 0.5091, 0.4741, 0.8153], ["N", 0.9575, 0.3514, 0.679], ["N", 0.305, 0.6629, 0.9612], ["Si", 0.5625, 0.241, 0.8382], ["O", 0.8309, 0.1477, 0.626], ["O", 0.1, 0.1992, 0.6748], ["O", 0.6175, 0.3228, 0.9129], ["O", 0.959, 0.2889, 0.8246], ["N", 0.3135, 0.1907, 0.8993], ["Hf", 0.6304, 0.5806, 0.7498], ["O", 0.1871, 0.5157, 0.7649], ["O", 0.1249, 0.9405, 0.8713], ["Si", 0.3902, 0.9495, 0.7596], ["O", 0.514, 0.5211, 0.9656], ["Hf", 0.6557, 0.5008, 0.9357], ["Si", 0.0608, 0.3509, 0.7562], ["N", 0.7013, 0.2408, 0.8593], ["Si", 0.9056, 0.8631, 0.7143], ["Si", 0.1551, 0.6719, 0.6376], ["Si", 0.0372, 0.8989, 0.8405], ["O", 0.1621, 0.8183, 0.6245], ["O", 0.3373, 0.3743, 0.8074], ["Si", 0.5623, 0.0573, 0.7036], ["O", 0.5871, 0.7555, 0.7573], ["O", 0.0756, 0.2342, 0.7754], ["Hf", 0.3634, 0.6855, 0.7505], ["Si", 0.9567, 0.7346, 0.9285], ["N", 0.3731, 0.7305, 0.7001], ["N", 0.5139, 0.0203, 0.9632], ["O", 0.0781, 0.0539, 0.8267], ["O", 0.8162, 0.6267, 0.9098], ["O", 0.6893, 0.9588, 0.8508], ["O", 0.5283, 0.6288, 0.8267], ["Hf", 0.1248, 0.2491, 0.8156], ["O", 0.1035, 0.3288, 0.724], ["O", 0.9991, 0.0071, 0.6241], ["O", 0.1709, 0.3313, 0.6239], ["O", 0.0741, 0.6781, 0.9233], ["Si", 0.4081, 0.5952, 0.6967], ["N", 0.7888, 0.5056, 0.6789], ["Hf", 0.7748, 0.2782, 0.9009], ["O", 0.5018, 0.9937, 0.6275], ["Si", 0.9366, 0.4903, 0.6728], ["Si", 0.6653, 0.0228, 0.9493], ["O", 0.6562, 0.3134, 0.6253], ["N", 0.969, 0.3836, 0.8788], ["O", 0.8576, 0.9588, 0.7353], ["Si", 0.6363, 0.3762, 0.6959], ["O", 0.6397, 0.2242, 0.6908], ["O", 0.1959, 0.3341, 0.8606], ["O", 0.8119, 0.1597, 0.9647], ["Hf", 0.7516, 0.6793, 0.6649], ["O", 0.1673, 0.8172, 0.9678], ["O", 0.6109, 0.4061, 0.7282], ["N", 0.5281, 0.38, 0.8451], ["O", 0.03, 0.9035, 0.9242], ["N", 0.0903, 0.6559, 0.6718], ["N", 0.7378, 0.9971, 0.7877], ["N", 0.5487, 0.0565, 0.7403], ["O", 0.2388, 0.4775, 0.9051], ["O", 0.6569, 0.3527, 0.965], ["O", 0.8086, 0.7752, 0.776], ["O", 0.6617, 0.8351, 0.628], ["Hf", 0.8579, 0.6421, 0.8051], ["O", 0.8227, 0.6742, 0.6262], ["Hf", 0.5704, 0.8307, 0.8189], ["O", 0.3676, 0.9796, 0.9019], ["O", 0.1078, 0.81, 0.8248], ["Hf", 0.5466, 0.9894, 0.8704], ["Hf", 0.3223, 0.3335, 0.6485], ["O", 0.6652, 0.8758, 0.9627], ["Si", 0.8872, 0.3589, 0.8447], ["N", 0.6653, 0.0682, 0.9139], ["Hf", 0.3169, 0.9107, 0.8172], ["Hf", 0.3397, 0.51, 0.9418], ["Si", 0.294, 0.0467, 0.8791], ["Hf", 0.9146, 0.064, 0.6541], ["O", 0.0155, 0.5192, 0.9666], ["N", 0.068, 0.8718, 0.7227], ["N", 0.8809, 0.885, 0.6784], ["Si", 0.0994, 0.346, 0.8877], ["O", 0.4328, 0.5421, 0.7281], ["O", 0.5979, 0.1982, 0.8061], ["N", 0.4248, 0.8504, 0.7852], ["O", 0.0032, 0.7003, 0.7731], ["O", 0.0123, 0.5218, 0.6248], ["Si", 0.1236, 0.8411, 0.7559], ["Hf", 0.4568, 0.1324, 0.9343], ["Hf", 0.5068, 0.8234, 0.6552], ["O", 0.274, 0.4527, 0.6806], ["O", 0.893, 0.3154, 0.7591], ["Hf", 0.5, 0.1665, 0.6488], ["O", 0.8746, 0.4869, 0.8286], ["N", 0.4086, 0.0826, 0.8497], ["Si", 0.0962, 0.3375, 0.69], ["N", 0.253, 0.7987, 0.7408], ["O", 0.869, 0.7781, 0.8369], ["N", 0.3368, 0.169, 0.6281], ["O", 0.8505, 0.673, 0.9615], ["O", 0.4021, 0.0002, 0.6854], ["Hf", 0.3943, 0.3785, 0.8775], ["O", 0.4895, 0.3307, 0.6755], ["Hf", 0.2159, 0.819, 0.6992], ["O", 0.6377, 0.9866, 0.6838], ["O", 0.4966, 0.5077, 0.9121], ["N", 0.6392, 0.5069, 0.7906], ["Hf", 0.1278, 0.1119, 0.9341]]}, "structure_after_r2scan": {"lattice_angstrom": [[9.228, 5.328, 0.0], [-9.228, 5.328, 0.0], [0.0, 0.0, 46.447]], "sites_fractional": [["Si", 0.9975, 0.4963, 0.5887], ["Si", 0.1639, 0.8297, 0.5892], ["Si", 0.9987, 0.9986, 0.5894], ["Si", 0.1658, 0.3309, 0.589], ["Si", 0.3311, 0.6652, 0.5913], ["Si", 0.3317, 0.1624, 0.5905], ["Si", 0.4966, 0.4952, 0.5899], ["Si", 0.6665, 0.8306, 0.5909], ["Si", 0.5001, 0.9947, 0.5901], ["Si", 0.6642, 0.3275, 0.5898], ["Si", 0.8304, 0.6646, 0.5912], ["Si", 0.8315, 0.1601, 0.5911], ["C", 0.1652, 0.6636, 0.5758], ["C", 0.333, 0.9962, 0.5771], ["C", 0.1663, 0.1638, 0.5761], ["C", 0.3323, 0.5, 0.5766], ["C", 0.4995, 0.8295, 0.5773], ["C", 0.4987, 0.33, 0.5764], ["C", 0.6643, 0.6637, 0.5773], ["C", 0.8309, 0.9954, 0.5763], ["C", 0.6658, 0.1619, 0.5767], ["C", 0.8306, 0.4973, 0.5773], ["C", 0.998, 0.8307, 0.5769], ["C", 0.9969, 0.3292, 0.5769], ["Si", 0.1668, 0.666, 0.5356], ["Si", 0.3335, 0.9996, 0.5361], ["Si", 0.1669, 0.1661, 0.5358], ["Si", 0.3333, 0.5006, 0.536], ["Si", 0.4999, 0.8325, 0.5361], ["Si", 0.4995, 0.3326, 0.536], ["Si", 0.6662, 0.6663, 0.5363], ["Si", 0.8325, 0.999, 0.536], ["Si", 0.6665, 0.1654, 0.5361], ["Si", 0.8325, 0.4996, 0.5361], ["Si", 0.9993, 0.8327, 0.5361], ["Si", 0.9991, 0.3322, 0.536], ["C", 0.1667, 0.5, 0.5224], ["C", 0.3333, 0.8333, 0.5224], ["C", 0.1667, 1.0, 0.5224], ["C", 0.3333, 0.3333, 0.5224], ["C", 0.5, 0.6667, 0.5224], ["C", 0.5, 0.1667, 0.5224], ["C", 0.6667, 0.5, 0.5224], ["C", 0.8333, 0.8333, 0.5224], ["C", 0.6667, 1.0, 0.5224], ["C", 0.8333, 0.3333, 0.5224], ["C", 0.0, 0.6667, 0.5224], ["C", 0.0, 0.1667, 0.5224], ["Si", 0.1667, 0.5, 0.4816], ["Si", 0.3333, 0.8333, 0.4816], ["Si", 0.1667, 1.0, 0.4816], ["Si", 0.3333, 0.3333, 0.4816], ["Si", 0.5, 0.6667, 0.4816], ["Si", 0.5, 0.1667, 0.4816], ["Si", 0.6667, 0.5, 0.4816], ["Si", 0.8333, 0.8333, 0.4816], ["Si", 0.6667, 1.0, 0.4816], ["Si", 0.8333, 0.3333, 0.4816], ["Si", 0.0, 0.6667, 0.4816], ["Si", 0.0, 0.1667, 0.4816], ["C", 0.1667, 0.6667, 0.468], ["C", 0.3333, 0.0, 0.468], ["C", 0.1667, 0.1667, 0.468], ["C", 0.3333, 0.5, 0.468], ["C", 0.5, 0.8333, 0.468], ["C", 0.5, 0.3333, 0.468], ["C", 0.6667, 0.6667, 0.468], ["C", 0.8333, 0.0, 0.468], ["C", 0.6667, 0.1667, 0.468], ["C", 0.8333, 0.5, 0.468], ["C", 0.0, 0.8333, 0.468], ["C", 0.0, 0.3333, 0.468], ["Si", 0.1667, 0.6667, 0.4274], ["Si", 0.3333, 0.0, 0.4274], ["Si", 0.1667, 0.1667, 0.4274], ["Si", 0.3333, 0.5, 0.4274], ["Si", 0.5, 0.8333, 0.4274], ["Si", 0.5, 0.3333, 0.4274], ["Si", 0.6667, 0.6667, 0.4274], ["Si", 0.8333, 0.0, 0.4274], ["Si", 0.6667, 0.1667, 0.4274], ["Si", 0.8333, 0.5, 0.4274], ["Si", 0.0, 0.8333, 0.4274], ["Si", 0.0, 0.3333, 0.4274], ["C", 1.0, 0.5, 0.414], ["C", 0.1667, 0.8333, 0.414], ["C", 0.0, 0.0, 0.414], ["C", 0.1667, 0.3333, 0.414], ["C", 0.3333, 0.6667, 0.414], ["C", 0.3333, 0.1667, 0.414], ["C", 0.5, 0.5, 0.414], ["C", 0.6667, 0.8333, 0.414], ["C", 0.5, 1.0, 0.414], ["C", 0.6667, 0.3333, 0.414], ["C", 0.8333, 0.6667, 0.414], ["C", 0.8333, 0.1667, 0.414], ["Si", 1.0, 0.5, 0.3732], ["Si", 0.1667, 0.8333, 0.3732], ["Si", 0.0, 0.0, 0.3732], ["Si", 0.1667, 0.3333, 0.3732], ["Si", 0.3333, 0.6667, 0.3732], ["Si", 0.3333, 0.1667, 0.3732], ["Si", 0.5, 0.5, 0.3732], ["Si", 0.6667, 0.8333, 0.3732], ["Si", 0.5, 1.0, 0.3732], ["Si", 0.6667, 0.3333, 0.3732], ["Si", 0.8333, 0.6667, 0.3732], ["Si", 0.8333, 0.1667, 0.3732], ["C", 0.1667, 0.6667, 0.3596], ["C", 0.3333, 0.0, 0.3596], ["C", 0.1667, 0.1667, 0.3596], ["C", 0.3333, 0.5, 0.3596], ["C", 0.5, 0.8333, 0.3596], ["C", 0.5, 0.3333, 0.3596], ["C", 0.6667, 0.6667, 0.3596], ["C", 0.8333, 0.0, 0.3596], ["C", 0.6667, 0.1667, 0.3596], ["C", 0.8333, 0.5, 0.3596], ["C", 0.0, 0.8333, 0.3596], ["C", 0.0, 0.3333, 0.3596], ["H", 0.1667, 0.6667, 0.3366], ["H", 0.3333, 0.0, 0.3366], ["H", 0.1667, 0.1667, 0.3366], ["H", 0.3333, 0.5, 0.3366], ["H", 0.5, 0.8333, 0.3366], ["H", 0.5, 0.3333, 0.3366], ["H", 0.6667, 0.6667, 0.3366], ["H", 0.8333, 0.0, 0.3366], ["H", 0.6667, 0.1667, 0.3366], ["H", 0.8333, 0.5, 0.3366], ["H", 0.0, 0.8333, 0.3366], ["H", 0.0, 0.3333, 0.3366], ["Si", 0.001, 0.501, 0.0015], ["Si", 0.1692, 0.8358, 0.0023], ["Si", 0.9998, 0.0071, 0.0011], ["Si", 0.1704, 0.3331, 0.9994], ["Si", 0.3312, 0.6702, 0.9993], ["Si", 0.3305, 0.1656, 0.9976], ["Si", 0.5047, 0.5045, 0.0009], ["Si", 0.6679, 0.8417, 0.9986], ["Si", 0.5005, 0.004, 0.9998], ["Si", 0.6652, 0.3366, 0.0001], ["Si", 0.8413, 0.6724, 0.9985], ["Si", 0.8315, 0.168, 0.9999], ["C", 0.167, 0.6675, 0.0151], ["C", 0.3348, 0.0034, 0.0135], ["C", 0.1692, 0.1696, 0.0139], ["C", 0.3356, 0.5039, 0.0126], ["C", 0.4993, 0.8348, 0.0128], ["C", 0.4978, 0.3345, 0.0131], ["C", 0.6729, 0.6739, 0.0116], ["C", 0.8317, 0.0027, 0.0141], ["C", 0.6675, 0.1713, 0.0138], ["C", 0.8342, 0.5032, 0.0131], ["C", 0.0017, 0.8379, 0.0131], ["C", 0.0018, 0.3333, 0.0123], ["Si", 0.1673, 0.6668, 0.0549], ["Si", 0.334, 0.0012, 0.0541], ["Si", 0.1678, 0.1675, 0.0541], ["Si", 0.3335, 0.5006, 0.0539], ["Si", 0.4996, 0.8333, 0.0538], ["Si", 0.4987, 0.3325, 0.0539], ["Si", 0.6685, 0.6686, 0.0536], ["Si", 0.8324, 0.0002, 0.0543], ["Si", 0.6667, 0.1674, 0.0541], ["Si", 0.8332, 0.5007, 0.0541], ["Si", 0.9997, 0.8337, 0.0541], ["Si", 0.0001, 0.3325, 0.0539], ["C", 0.1667, 0.5, 0.0676], ["C", 0.3333, 0.8333, 0.0676], ["C", 0.1667, 1.0, 0.0676], ["C", 0.3333, 0.3333, 0.0676], ["C", 0.5, 0.6667, 0.0676], ["C", 0.5, 0.1667, 0.0676], ["C", 0.6667, 0.5, 0.0676], ["C", 0.8333, 0.8333, 0.0676], ["C", 0.6667, 1.0, 0.0676], ["C", 0.8333, 0.3333, 0.0676], ["C", 0.0, 0.6667, 0.0676], ["C", 0.0, 0.1667, 0.0676], ["Si", 0.1667, 0.5, 0.1084], ["Si", 0.3333, 0.8333, 0.1084], ["Si", 0.1667, 1.0, 0.1084], ["Si", 0.3333, 0.3333, 0.1084], ["Si", 0.5, 0.6667, 0.1084], ["Si", 0.5, 0.1667, 0.1084], ["Si", 0.6667, 0.5, 0.1084], ["Si", 0.8333, 0.8333, 0.1084], ["Si", 0.6667, 1.0, 0.1084], ["Si", 0.8333, 0.3333, 0.1084], ["Si", 0.0, 0.6667, 0.1084], ["Si", 0.0, 0.1667, 0.1084], ["C", 0.1667, 0.6667, 0.122], ["C", 0.3333, 0.0, 0.122], ["C", 0.1667, 0.1667, 0.122], ["C", 0.3333, 0.5, 0.122], ["C", 0.5, 0.8333, 0.122], ["C", 0.5, 0.3333, 0.122], ["C", 0.6667, 0.6667, 0.122], ["C", 0.8333, 0.0, 0.122], ["C", 0.6667, 0.1667, 0.122], ["C", 0.8333, 0.5, 0.122], ["C", 0.0, 0.8333, 0.122], ["C", 0.0, 0.3333, 0.122], ["Si", 0.1667, 0.6667, 0.1626], ["Si", 0.3333, 0.0, 0.1626], ["Si", 0.1667, 0.1667, 0.1626], ["Si", 0.3333, 0.5, 0.1626], ["Si", 0.5, 0.8333, 0.1626], ["Si", 0.5, 0.3333, 0.1626], ["Si", 0.6667, 0.6667, 0.1626], ["Si", 0.8333, 0.0, 0.1626], ["Si", 0.6667, 0.1667, 0.1626], ["Si", 0.8333, 0.5, 0.1626], ["Si", 0.0, 0.8333, 0.1626], ["Si", 0.0, 0.3333, 0.1626], ["C", 1.0, 0.5, 0.1761], ["C", 0.1667, 0.8333, 0.1761], ["C", 0.0, 0.0, 0.1761], ["C", 0.1667, 0.3333, 0.1761], ["C", 0.3333, 0.6667, 0.1761], ["C", 0.3333, 0.1667, 0.1761], ["C", 0.5, 0.5, 0.1761], ["C", 0.6667, 0.8333, 0.1761], ["C", 0.5, 1.0, 0.1761], ["C", 0.6667, 0.3333, 0.1761], ["C", 0.8333, 0.6667, 0.1761], ["C", 0.8333, 0.1667, 0.1761], ["Si", 1.0, 0.5, 0.2168], ["Si", 0.1667, 0.8333, 0.2168], ["Si", 0.0, 0.0, 0.2168], ["Si", 0.1667, 0.3333, 0.2168], ["Si", 0.3333, 0.6667, 0.2168], ["Si", 0.3333, 0.1667, 0.2168], ["Si", 0.5, 0.5, 0.2168], ["Si", 0.6667, 0.8333, 0.2168], ["Si", 0.5, 1.0, 0.2168], ["Si", 0.6667, 0.3333, 0.2168], ["Si", 0.8333, 0.6667, 0.2168], ["Si", 0.8333, 0.1667, 0.2168], ["C", 0.1667, 0.6667, 0.2304], ["C", 0.3333, 0.0, 0.2304], ["C", 0.1667, 0.1667, 0.2304], ["C", 0.3333, 0.5, 0.2304], ["C", 0.5, 0.8333, 0.2304], ["C", 0.5, 0.3333, 0.2304], ["C", 0.6667, 0.6667, 0.2304], ["C", 0.8333, 0.0, 0.2304], ["C", 0.6667, 0.1667, 0.2304], ["C", 0.8333, 0.5, 0.2304], ["C", 0.0, 0.8333, 0.2304], ["C", 0.0, 0.3333, 0.2304], ["H", 0.1667, 0.6667, 0.2535], ["H", 0.3333, 0.0, 0.2535], ["H", 0.1667, 0.1667, 0.2535], ["H", 0.3333, 0.5, 0.2535], ["H", 0.5, 0.8333, 0.2535], ["H", 0.5, 0.3333, 0.2535], ["H", 0.6667, 0.6667, 0.2535], ["H", 0.8333, 0.0, 0.2535], ["H", 0.6667, 0.1667, 0.2535], ["H", 0.8333, 0.5, 0.2535], ["H", 0.0, 0.8333, 0.2535], ["H", 0.0, 0.3333, 0.2535], ["Hf", 0.7152, 0.1428, 0.775], ["Si", 0.7667, 0.8744, 0.7651], ["O", 0.0544, 0.2066, 0.9094], ["N", 0.2698, 0.965, 0.7761], ["O", 0.4817, 0.4817, 0.6251], ["N", 0.4118, 0.8066, 0.8439], ["O", 0.1922, 0.3355, 0.9635], ["N", 0.3205, 0.6808, 0.6294], ["O", 0.999, 0.0277, 0.967], ["O", 0.5516, 0.6457, 0.6733], ["N", 0.3215, 0.1531, 0.9602], ["Si", 0.1507, 0.6662, 0.9527], ["O", 0.7769, 0.681, 0.7172], ["Si", 0.5147, 0.4547, 0.8152], ["N", 0.9631, 0.3392, 0.6791], ["N", 0.3045, 0.6582, 0.9611], ["Si", 0.5665, 0.2206, 0.8382], ["O", 0.8318, 0.1439, 0.6259], ["O", 0.1026, 0.188, 0.6736], ["O", 0.6242, 0.3123, 0.9126], ["O", 0.9619, 0.2695, 0.8249], ["N", 0.3147, 0.1728, 0.8982], ["Hf", 0.6371, 0.5671, 0.7497], ["O", 0.1939, 0.4971, 0.7638], ["O", 0.1325, 0.9103, 0.8715], ["Si", 0.3952, 0.9332, 0.7598], ["O", 0.5147, 0.5178, 0.9651], ["Hf", 0.6541, 0.491, 0.9354], ["Si", 0.0678, 0.3297, 0.7564], ["N", 0.7063, 0.2233, 0.859], ["Si", 0.9136, 0.8519, 0.7143], ["Si", 0.1555, 0.6647, 0.6375], ["Si", 0.0398, 0.8771, 0.8415], ["O", 0.1592, 0.8101, 0.6246], ["O", 0.3406, 0.3537, 0.8086], ["Si", 0.5704, 0.0456, 0.7032], ["O", 0.594, 0.7414, 0.7573], ["O", 0.0845, 0.2167, 0.7765], ["Hf", 0.3687, 0.6704, 0.7505], ["Si", 0.9543, 0.7288, 0.9286], ["N", 0.3816, 0.7222, 0.699], ["N", 0.5169, 0.015, 0.9631], ["O", 0.0839, 0.0357, 0.8289], ["O", 0.8135, 0.6211, 0.9099], ["O", 0.691, 0.9403, 0.8505], ["O", 0.5315, 0.6085, 0.827], ["Hf", 0.1284, 0.2299, 0.817], ["O", 0.1053, 0.3025, 0.7241], ["O", 0.9941, 0.0032, 0.6243], ["O", 0.1762, 0.3293, 0.6237], ["O", 0.0729, 0.6736, 0.9232], ["Si", 0.4155, 0.5859, 0.6962], ["N", 0.7919, 0.4918, 0.6785], ["Hf", 0.7778, 0.2627, 0.9005], ["O", 0.5031, 0.9895, 0.6267], ["Si", 0.941, 0.4781, 0.6736], ["Si", 0.6671, 0.0149, 0.9493], ["O", 0.6553, 0.3063, 0.6248], ["N", 0.9719, 0.3727, 0.8783], ["O", 0.8641, 0.9447, 0.7358], ["Si", 0.6389, 0.3645, 0.6957], ["O", 0.6418, 0.2125, 0.6907], ["O", 0.2038, 0.329, 0.8613], ["O", 0.8124, 0.1545, 0.9645], ["Hf", 0.7571, 0.6685, 0.6656], ["O", 0.1674, 0.8142, 0.9674], ["O", 0.6149, 0.3929, 0.7281], ["N", 0.5347, 0.3607, 0.8449], ["O", 0.0278, 0.8975, 0.9232], ["N", 0.0933, 0.6452, 0.672], ["N", 0.7422, 0.982, 0.7878], ["N", 0.5533, 0.0391, 0.7398], ["O", 0.2356, 0.4822, 0.9059], ["O", 0.6558, 0.3466, 0.965], ["O", 0.8152, 0.7616, 0.7769], ["O", 0.6607, 0.8316, 0.6273], ["Hf", 0.8651, 0.6275, 0.8051], ["O", 0.8211, 0.667, 0.6262], ["Hf", 0.5738, 0.8102, 0.8188], ["O", 0.3744, 0.9659, 0.9027], ["O", 0.1062, 0.7898, 0.8234], ["Hf", 0.5479, 0.9672, 0.8706], ["Hf", 0.3242, 0.3263, 0.6482], ["O", 0.6664, 0.8686, 0.963], ["Si", 0.8901, 0.342, 0.8445], ["N", 0.6691, 0.0532, 0.9135], ["Hf", 0.3176, 0.8901, 0.8173], ["Hf", 0.3393, 0.5057, 0.9415], ["Si", 0.2986, 0.0271, 0.8794], ["Hf", 0.9087, 0.0562, 0.655], ["O", 0.0154, 0.5167, 0.9664], ["N", 0.0757, 0.8588, 0.7226], ["N", 0.8844, 0.8748, 0.6786], ["Si", 0.1076, 0.3451, 0.888], ["O", 0.4405, 0.5321, 0.7274], ["O", 0.5997, 0.1757, 0.8061], ["N", 0.4287, 0.8322, 0.7853], ["O", 0.0054, 0.6821, 0.7722], ["O", 0.0139, 0.5159, 0.6244], ["Si", 0.1287, 0.8247, 0.7558], ["Hf", 0.4599, 0.1248, 0.9344], ["Hf", 0.5076, 0.8161, 0.6548], ["O", 0.2774, 0.4427, 0.6811], ["O", 0.8998, 0.2949, 0.7589], ["Hf", 0.5027, 0.1593, 0.6485], ["O", 0.878, 0.4675, 0.8274], ["N", 0.413, 0.0625, 0.8498], ["Si", 0.1011, 0.3237, 0.6904], ["N", 0.258, 0.7819, 0.7407], ["O", 0.8714, 0.7578, 0.8381], ["N", 0.3397, 0.1628, 0.6279], ["O", 0.8503, 0.6693, 0.9615], ["O", 0.4111, 0.985, 0.6841], ["Hf", 0.3996, 0.3614, 0.8764], ["O", 0.4938, 0.3232, 0.6754], ["Hf", 0.2251, 0.8072, 0.699], ["O", 0.651, 0.9815, 0.6827], ["O", 0.4904, 0.4878, 0.9116], ["N", 0.644, 0.4904, 0.7902], ["Hf", 0.1307, 0.1043, 0.9341]]}, "definitions": "The barrier for holes is the channel's valence edge less the insulator's, and that for electrons is the insulator's conduction edge less the channel's. By our own rule, the glass's valence edge passes over one filled level for every 20 anions, which in oxides usually puts it 0.2 to 0.7 eV under the highest, and with nitrogen can put it further. Its conduction edge passes over up to as many empty levels that are spread over fewer than ten atoms.", "run_times": ["r²SCAN and HSE06 on the channel's crystal (8 atoms): 8 s on 16 vCPUs (Intel Xeon).", "melt, quench and vibrations of the glass with PET-MAD, 6 runs (115 atoms): 854 to 1,051 s each on 4 vCPUs (Intel Xeon).", "r²SCAN relaxation of the glass in the DFT code, 6 runs (115 atoms): 236 to 653 s each on 16 vCPUs (AMD EPYC, Intel Xeon).", "levels of the glass in the DFT code, once with HSE06 and twice with dielectric-dependent PBE0, 6 runs (115 atoms): 371 to 862 s each on 16 vCPUs (AMD EPYC, Intel Xeon).", "melt and quench of the insulator on the channel with PET-MAD, 10 runs (288 atoms): 654 to 2,501 s each on 16 vCPUs (AMD EPYC, Intel Xeon).", "r²SCAN relaxation of the stack in the DFT code, 10 runs (384 atoms): 278 to 781 s each on 16 vCPUs (AMD EPYC, Intel Xeon)."]}